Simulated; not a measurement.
{"film": "amorphous Al₂SiO₅", "guest": "Co", "charge": "+2", "method": "Plane-wave PAW DFT in our DFT code, at Γ, in fixed periodic cells with one added atom of the guest. Many starts were proposed by a learned potential, and r²SCAN found every structure here, with a cutoff of 330 eV, coarse grids and a held total spin. Energies are single points at those structures, with a free spin and the program's search for lower electronic states, in r²SCAN, r²SCAN+rVV10 and PBEsol at 570 eV, and in HSE06 and DD-PBE0 at 510 eV. (The cutoffs are smooth, and the program's warnings quote their upper ends, 10% higher.) Another method may prefer another site, spin or path than r²SCAN's. DD-PBE0 is PBE0 with 1/ε∞ of exact exchange, here 0.39. A full shell with a wide gap was tested for a magnetic state only in r²SCAN. There is no spin–orbit coupling, and no thermal or zero-point term. A cell's highest filled and lowest empty Kohn–Sham levels are given where they lie at the guest, shifted for its images, which can put them outside the gap.", "cells": "The film is modelled by 6 periodic cells, with no surface, which were chosen from 8 for a low energy, a wide gap and few dangling bonds. First the learned potential PET-MAD-S 1.6 quenched them from the melt at a median rate of about 70 K/ps, with springs to keep hot anions from pairing. r²SCAN, in an earlier build of our DFT code, then aged each by keeping whichever of over 100 local disturbances lowered it, and r²SCAN+rVV10 relaxed it to zero stress. This record uses 2 of them.", "check_against_measurements": "This film and charge haven't been checked. In the method's main check, which it missed, singly charged ions' barriers in SiO₂ and As₂Se₃ were about a quarter too low. Six looser comparisons were from 56% too low to 31% too high, and four disputed or doubtful measurements were missed by factors of 2 to 9.", "known_errors": "Cells' barriers scatter by a median 21% of their mean. A missed chain leaves a barrier too high, and a missed site too low. Searched twice as hard from another seed, 11 barriers under 2.8 eV moved by a mean of 7% (37% at worst). Higher ones are usually too high: 11 moved by a mean of 12% (39% at worst), mostly downwards. The RPA, at r²SCAN's structures, differed from 113 full shells' barriers by a mean of 4%, and VASP's r²SCAN from 14 barriers by 1%. In cells four times as large, 9 barriers at charge +1 moved by a mean of 1.4%, and 3 other saddles weren't found again. Real films have rarer and deeper traps, and other defects, than a few small cells do.", "film_alone": {"atoms_in_a_cell": {"Al": 28, "O": 70, "Si": 14}, "density_g_per_cm3": 2.85, "r²SCAN_permittivity_at_Γ_as_a_median_of_three_cells": {"static": 6.53, "optical": 2.55}, "gap_at_Γ_eV": {"r²SCAN": 4.64, "r²SCAN+rVV10": 4.55, "PBEsol": 3.92, "HSE06": 5.75, "DD-PBE0": 7.94}}, "definitions": "A cell's barrier is the highest top on the lowest chain of hops found that takes the guest from its lowest site to a site at least 10 Å away, and counts from the lowest site. The search, in r²SCAN, pulled the guest from the low sites in many directions, ran elastic bands between some of them, converged the saddles that mattered, and relaxed to both sides of each. The other methods were run only at the first site and r²SCAN's one or two highest tops, so they can miss their own highest. It's that atom's own barrier, with no field and no other defect. The charge is the whole cell's, and the barrier has no correction for its images. The film's strain energy is that of its atoms as they stand, with the guest taken away, over the untouched film. Its lasting change compares the last site with the first, each emptied and relaxed. Two of the film's atoms count as bonded up to 0.33 Å over their covalent radii's sum, unless both are Si, Ge, B or P and they share two or more N, O or C neighbours. A bond is listed as broken or made only if their distance also changes by over 0.5 Å, and a metal's contacts with metals, Si or Ge aren't listed.", "this_charge's_mean_energy_over_the_stablest_at_mid-gap_eV": {"r²SCAN": 0.0, "HSE06": 0.0}, "mean_barrier_eV": {"r²SCAN": 2.07, "r²SCAN+rVV10": 2.06, "PBEsol": 1.95, "HSE06": 2.12, "DD-PBE0": 2.21}, "methods_spread_percent_of_r²SCAN's": 13, "methods_agree_on_the_cells'_order": true, "rates": {"about": "log₁₀ of the rate a second of such a move, from each method's mean barrier, with an assumed prefactor of 10¹³ a second, no field, and the film and the charge unchanged. An error of 0.2 eV is 1.5 powers of ten at 400 °C.", "100 °C": {"r²SCAN": -15.0, "r²SCAN+rVV10": -14.8, "PBEsol": -13.3, "HSE06": -15.6, "DD-PBE0": -16.8, "r²SCAN's_slowest_and_fastest_cells": [-17.8, -12.1]}, "400 °C": {"r²SCAN": -2.5, "r²SCAN+rVV10": -2.4, "PBEsol": -1.6, "HSE06": -2.9, "DD-PBE0": -3.5, "r²SCAN's_slowest_and_fastest_cells": [-4.1, -0.9]}}, "by_cell": {"cell 1": {"search": "481 pulls and 14 bands met 146 sites and 37 converged saddles, in 15,087 force calls, of which the last 3,905 gained little or nothing. It had gone on from a lower site that was found after it first ended.", "barrier_eV": {"r²SCAN": 1.86, "r²SCAN+rVV10": 1.85, "PBEsol": 1.91, "HSE06": 1.87, "DD-PBE0": 1.87}, "r²SCAN": {"lowest_site": {"film's_bonds_changed": {"broken": {"Al–O": 4, "Si–O": 1}, "made": {"Al–O": 5, "Si–O": 1}}, "neighbours_Å": "O 1.97, O 1.98, O 2.04, O 2.10", "guest's_Bader_charge_e": 1.35, "cell's_moment_μB": 3.0, "guest's_Hirshfeld_moment_μB": 2.66, "highest_filled_level": {"over_the_film's_valence_edge_eV": 0.18, "share_on_the_guest": 0.87}, "lowest_empty_level": {"over_the_film's_valence_edge_eV": 2.53, "share_on_the_guest": 0.86}, "film's_strain_energy_eV": 3.32, "atoms_within_3.6_Å_of_the_guest_xyz": "O 0.34 -0.87 1.74; O 0.66 -1.15 -1.46; O -1.28 1.43 -0.71; O 0.58 1.69 1.10; Al 1.47 0.53 2.23; Al -1.28 2.49 0.80; O -0.89 -2.79 0.15; Al 0.16 -2.83 -1.24; Si -2.29 1.05 -1.95; O -1.65 -0.29 -2.72; O 2.96 -0.06 1.21; Al -0.01 -0.88 -3.12; O -2.25 1.46 1.85; Al 0.10 -2.76 1.76; O 2.23 -2.64 0.70"}, "highest_top": {"distance_from_the_lowest_site_Å": 5.3, "film's_bonds_changed_since_then": {"broken": {"Al–O": 6}, "made": {"Al–O": 1, "Si–O": 1}}, "neighbours_Å": "O 2.06, O 2.08, O 2.10, O 2.12, O 2.31", "guest's_Bader_charge_e": 1.38, "cell's_moment_μB": 3.0, "guest's_Hirshfeld_moment_μB": 2.66, "highest_filled_level": {"over_the_film's_valence_edge_eV": -0.86, "share_on_the_guest": 0.81}, "lowest_empty_level": {"over_the_film's_valence_edge_eV": 1.14, "share_on_the_guest": 0.9}, "film's_strain_energy_eV": 3.19, "atoms_within_3.6_Å_of_the_guest_xyz": "O 1.78 -0.49 -0.90; O -0.86 -0.86 -1.69; O 0.80 1.01 1.66; O 0.69 1.91 -0.60; O 0.61 -2.18 0.46; O -2.14 1.30 0.68; Si 2.12 -1.64 0.22; Si 1.56 2.21 0.82; O -2.55 -1.33 0.16; Si -1.80 -2.05 -1.11; Al 2.63 0.95 -1.38; Al -0.71 2.88 -1.10; Al -0.53 0.29 -3.12; O -1.55 1.68 -2.23; Al -0.32 1.21 3.00; Si -3.21 0.09 0.62; O 3.00 1.72 0.27; O 2.96 -1.16 1.47; O -1.29 -0.24 3.25"}, "hops": [{"top_eV": 1.67, "top_is": "the highest point of a pull or a band, as no saddle converged", "neighbours_at_the_top_Å": "O 2.03, O 2.07, O 2.09, O 2.13", "next_site_eV": 1.0, "neighbours_there_Å": "O 2.07, O 2.11, O 2.14, O 2.16, O 2.19", "guest_moves_Å": 5.2, "film's_largest_move_Å": 0.9, "lesser_sites_passed": 3}, {"top_eV": 1.86, "neighbours_at_the_top_Å": "O 2.06, O 2.08, O 2.10, O 2.12, O 2.31", "next_site_eV": 0.71, "neighbours_there_Å": "O 2.00, O 2.10, O 2.12, O 2.12, O 2.29", "guest_moves_Å": 0.1, "film's_largest_move_Å": 1.5}, {"top_eV": 1.35, "neighbours_at_the_top_Å": "O 1.94, O 2.00, O 2.30, O 2.37", "next_site_eV": 0.9, "neighbours_there_Å": "O 1.93, O 2.10, O 2.20, O 2.21, O 2.29", "guest_moves_Å": 2.5, "film's_largest_move_Å": 0.3}, {"top_eV": 1.4, "neighbours_at_the_top_Å": "O 1.97, O 1.97, O 2.02, O 2.25, O 2.42", "next_site_eV": 0.1, "neighbours_there_Å": "O 1.91, O 1.98, O 2.12, O 2.13", "guest_moves_Å": 2.5, "film's_largest_move_Å": 1.0, "lesser_sites_passed": 3}, {"top_eV": 1.84, "neighbours_at_the_top_Å": "O 1.87, O 1.99, O 2.08, O 2.46", "next_site_eV": 1.1, "neighbours_there_Å": "O 1.95, O 2.05, O 2.14, O 2.16", "guest_moves_Å": 4.9, "film's_largest_move_Å": 1.0, "lesser_sites_passed": 7}, {"top_eV": 1.7, "neighbours_at_the_top_Å": "O 1.96, O 1.98, O 1.99", "next_site_eV": 1.59, "neighbours_there_Å": "O 1.95, O 2.01, O 2.07, O 2.11, O 2.52", "guest_moves_Å": 2.8, "film's_largest_move_Å": 0.4, "lesser_sites_passed": 3}], "film's_bonds_changed_at_the_end": {"broken": {"Al–O": 4, "Si–O": 1}, "made": {"Al–O": 4, "Si–O": 1}}, "lasting_change_in_the_film_eV": -0.05}}, "cell 2": {"search": "403 pulls and 13 bands met 124 sites and 41 converged saddles, in 13,810 force calls, of which the last 3,940 gained little or nothing.", "barrier_eV": {"r²SCAN": 2.28, "r²SCAN+rVV10": 2.28, "PBEsol": 1.98, "HSE06": 2.37, "DD-PBE0": 2.55}, "r²SCAN": {"lowest_site": {"film's_bonds_changed": {"broken": {"Al–O": 4, "Si–O": 1}, "made": {"Al–O": 2, "Si–O": 1}}, "neighbours_Å": "O 2.00, O 2.08, O 2.14, O 2.15, O 2.18", "guest's_Bader_charge_e": 1.42, "cell's_moment_μB": 3.0, "guest's_Hirshfeld_moment_μB": 2.69, "highest_filled_level": {"over_the_film's_valence_edge_eV": -0.77, "share_on_the_guest": 0.83}, "lowest_empty_level": {"over_the_film's_valence_edge_eV": 1.35, "share_on_the_guest": 0.9}, "film's_strain_energy_eV": 1.89, "atoms_within_3.6_Å_of_the_guest_xyz": "O -0.41 1.95 -0.13; O -0.73 -1.17 -1.56; O 1.10 -1.80 0.36; O 1.36 0.15 -1.66; O -0.84 0.70 1.88; O -1.98 -1.83 0.67; Si 0.55 -0.94 -2.56; Si -0.77 2.30 1.44; Si -2.19 -1.68 -0.92; Al 2.63 -1.14 0.92; O 3.16 0.38 0.24; Si 0.63 -3.37 0.23; Si -1.21 -0.15 3.24; Al -0.80 3.09 -1.42; O -3.17 -0.57 -1.45; O -0.29 -1.45 3.23"}, "highest_top": {"distance_from_the_lowest_site_Å": 8.1, "film's_bonds_changed_since_then": {"broken": {"Al–O": 2, "Si–O": 1}, "made": {"Al–O": 2, "Si–O": 1}}, "neighbours_Å": "O 1.91, O 1.94, O 2.05, O 2.29, O 2.52", "guest's_Bader_charge_e": 1.3, "cell's_moment_μB": 3.0, "guest's_Hirshfeld_moment_μB": 2.6, "lowest_empty_level": {"over_the_film's_valence_edge_eV": 1.24, "share_on_the_guest": 0.87}, "film's_strain_energy_eV": 3.16, "atoms_within_3.6_Å_of_the_guest_xyz": "O 0.26 -1.23 -1.44; O 0.25 -0.11 1.92; O 1.90 0.40 -0.65; O -1.86 0.85 1.03; O -0.88 -2.20 0.85; Si -0.90 0.95 2.31; Si 1.77 -0.73 -1.87; Al -1.16 -2.29 -0.90; Al -2.76 0.50 -0.39; Al 0.53 -1.83 2.34; O -2.61 -1.22 -0.90; O -2.07 1.63 -1.49; Al 2.79 1.28 0.61; O -0.16 2.40 2.32; O 2.30 1.31 2.34; O 0.13 3.31 -1.27"}, "hops": [{"top_eV": 0.93, "top_is": "the highest point of a pull or a band, as no saddle converged", "neighbours_at_the_top_Å": "O 1.95, O 2.18, O 2.18, O 2.32", "next_site_eV": 0.55, "neighbours_there_Å": "O 1.95, O 2.01, O 2.09, O 2.21, O 2.23", "guest_moves_Å": 3.8, "film's_largest_move_Å": 1.0, "lesser_sites_passed": 2}, {"top_eV": 2.2, "neighbours_at_the_top_Å": "O 1.84, O 1.95, O 2.09", "next_site_eV": 0.88, "neighbours_there_Å": "O 1.95, O 2.08, O 2.09, O 2.15, O 2.27", "guest_moves_Å": 3.4, "film's_largest_move_Å": 0.5}, {"top_eV": 1.48, "neighbours_at_the_top_Å": "O 1.89, O 2.01, O 2.17, O 2.42", "next_site_eV": 1.02, "neighbours_there_Å": "O 1.95, O 2.03, O 2.06, O 2.06", "guest_moves_Å": 1.9, "film's_largest_move_Å": 0.8}, {"top_eV": 1.72, "neighbours_at_the_top_Å": "O 1.96, O 2.01, O 2.05, O 2.12", "next_site_eV": 0.91, "neighbours_there_Å": "O 1.92, O 2.00, O 2.02, O 2.17", "guest_moves_Å": 0.1, "film's_largest_move_Å": 1.2, "lesser_sites_passed": 1}, {"top_eV": 2.28, "neighbours_at_the_top_Å": "O 1.91, O 1.94, O 2.05, O 2.29, O 2.52", "next_site_eV": 0.81, "neighbours_there_Å": "O 1.91, O 2.01, O 2.05, O 2.07, O 2.46", "guest_moves_Å": 4.5, "film's_largest_move_Å": 0.8, "lesser_sites_passed": 2}, {"top_eV": 1.56, "top_is": "the highest point of a pull or a band, as no saddle converged", "neighbours_at_the_top_Å": "O 1.90, O 1.99, O 2.03, O 2.23", "next_site_eV": 0.98, "neighbours_there_Å": "O 1.97, O 1.98, O 2.07, O 2.09", "guest_moves_Å": 0.6, "film's_largest_move_Å": 0.8}], "film's_bonds_changed_at_the_end": {"broken": {"Al–O": 4, "Si–O": 1}, "made": {"Al–O": 5, "Si–O": 1}}, "lasting_change_in_the_film_eV": 0.0}}}, "doubts": ["Some of these results are doubtful; see the notes after them."], "notes_on_the_results": {"doubts": ["At the highest top in cell 1, the program questions the state or energy in r²SCAN, r²SCAN+rVV10, PBEsol, HSE06 and DD-PBE0 (changed_orbitals).", "In the single step over the highest top in cell 1, one of the film's atoms moves 1.5 Å, and the guest only 0.1 Å. That may be what frees the guest, or a lower chain may avoid it."]}, "run_times": ["further relaxations at one charge, in r²SCAN at the searches' cutoff, in our DFT code, 2 runs (113 atoms): 156 to 181 s each on one H100.", "a stretch of the search for hops, in r²SCAN at the searches' cutoff, in our DFT code, 4 runs (113 atoms): 2,408 to 3,123 s each on one H100.", "relaxations of the film with the guest taken out, in r²SCAN at the searches' cutoff, in our DFT code, 3 runs (112 atoms): 180 to 311 s each on 4 vCPUs (AMD EPYC 9755).", "single points in r²SCAN, with the search for lower states, in our DFT code, 8 runs (112 to 113 atoms): 54 to 1,561 s each on 8 vCPUs (AMD EPYC 9755).", "single points in r²SCAN, then r²SCAN+rVV10, then PBEsol, with the search for lower states, in our DFT code, 6 runs (113 atoms): 265 to 560 s each on 8 vCPUs (AMD EPYC 9755).", "single points in HSE06, then DD-PBE0, with the search for lower states, in our DFT code, 6 runs (113 atoms): 39 to 65 s each on one H100.", "bands that could complete a lower chain, in r²SCAN at the searches' cutoff, in our DFT code (113 atoms): 118 s on one H100."]}